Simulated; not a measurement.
{"material": "amorphous Ta₈₄La₁₆ oxide", "nominal_atomic_percent": {"La": 4.79, "O": 70.06, "Ta": 25.15}, "how_its_cells_were_made": "The learned potential PET-MAD-S 1.6 cooled 6 melts of about 100 atoms (starting temperature 4100 to 4500 K) at 90 to 98 K/ps, with its pressure corrected to DFT's, to 45% of their starting temperature, and then to 300 K in a few ps. VASP, in r²SCAN+rVV10 without spin, then relaxed each glass's atoms and volume at 0 K. Springs kept the hot anions from pairing. So fast a quench leaves more disorder than a real glass has, and the composition may really crystallise or unmix.", "cell": "Number 2 of 6. One cell's values scatter about the glass's.", "atoms_in_the_cell": {"La": 5, "O": 70, "Ta": 25}, "structure": {"method": "A learned potential's quench, last relaxed in r²SCAN+rVV10 by our DFT code.", "cubic_cell_side_angstrom": 11.371, "positions_angstrom": {"La": [[5.66, 4.27, 2.11], [5.49, 8.36, 7.79], [8.99, 9.77, 3.52], [4.92, 9.85, 2.87], [2.46, 3.15, 0.05]], "O": [[8.44, 1.34, 9.89], [2.42, 6.93, 0.63], [4.49, 10.9, 7.6], [7.02, 0.13, 7.56], [9.74, 11.09, 7.99], [7.29, 6.03, 2.36], [1.19, 6.9, 9.24], [7.22, 7.95, 6.3], [0.52, 7.14, 3.41], [3.95, 6.78, 6.65], [3.48, 1.09, 10.15], [10.22, 6.44, 0.53], [8.27, 5.44, 5.55], [1.02, 2.26, 9.71], [0.2, 2.76, 1.13], [10.03, 2.93, 8.18], [5.71, 6.03, 4.76], [3.15, 8.32, 2.95], [9.47, 1.22, 1.05], [4.83, 3.19, 11.33], [1.47, 0.45, 0.83], [4.54, 9.55, 5.28], [9.85, 4.77, 2.41], [11.35, 9.1, 7.92], [9.79, 7.62, 9.51], [9.91, 3.9, 10.58], [3.89, 5.63, 2.9], [1.83, 2.77, 4.66], [3.02, 0.13, 4.08], [3.44, 9.27, 0.33], [5.33, 5.91, 0.28], [3.55, 4.43, 6.77], [9.43, 2.79, 5.54], [9.15, 7.27, 3.91], [6.79, 8.56, 3.69], [5.42, 1.1, 3.7], [3.54, 7.51, 9.18], [10.5, 10.14, 5.34], [0.27, 1.26, 6.42], [11.06, 1.47, 3.57], [8.93, 8.3, 1.42], [6.01, 6.3, 8.88], [5.61, 2.1, 9.02], [7.37, 3.24, 3.29], [7.31, 10.55, 1.83], [1.25, 5.03, 1.88], [4.59, 3.6, 4.47], [10.73, 10.48, 2.05], [7.76, 3.92, 7.9], [3.37, 2.55, 2.26], [1.77, 10.3, 6.52], [1.42, 4.47, 7.99], [4.47, 0.18, 0.81], [3.63, 4.82, 9.49], [11.16, 4.55, 5.37], [6.57, 11.22, 10.38], [2.24, 5.89, 4.62], [0.43, 8.68, 11.26], [1.32, 6.72, 6.82], [10.23, 5.44, 7.9], [6.76, 1.69, 0.81], [0.86, 4.74, 10.68], [3.98, 1.4, 6.08], [6.5, 2.24, 6.15], [7.15, 4.05, 10.49], [8.22, 0.45, 4.21], [9.07, 10.18, 10.78], [10.47, 7.33, 6.13], [2.09, 9.96, 9.75], [7.51, 9.11, 8.77]], "Ta": [[9.15, 4.32, 6.69], [0.37, 6.36, 5.13], [2.3, 8.1, 10.52], [11.07, 7.27, 8.03], [3.42, 10.85, 5.91], [3.51, 2.05, 4.0], [8.13, 10.78, 8.92], [2.37, 6.71, 2.57], [7.27, 7.06, 4.75], [3.99, 5.34, 5.18], [11.34, 2.5, 5.09], [7.03, 1.82, 4.36], [5.33, 1.38, 10.92], [5.49, 1.22, 7.39], [2.79, 10.99, 11.15], [11.1, 4.6, 0.95], [10.01, 8.4, 11.17], [11.16, 0.86, 1.77], [9.02, 6.49, 2.21], [0.17, 3.73, 9.15], [2.84, 5.85, 8.02], [8.51, 3.16, 9.53], [11.24, 10.7, 6.84], [7.94, 0.21, 0.5], [5.5, 5.06, 10.1]]}}, "density": {"method": "The volume that VASP's r²SCAN+rVV10 gave after the learned potential's quench.", "known_error": "It was 4% from the measured density (root mean square) in 45 oxide glasses and dense films.", "g_per_cm3": 7.16}, "thermal_conductivity": {"method": "Calculated by the harmonic theory of Allen and Feldman, in r²SCAN+rVV10 without spin, by our plane-wave PAW DFT code. That relaxed the cell's atoms again at its volume, to 0.003 eV/Å, and found its force constants by perturbation theory, at 500 eV and Γ. They were interpolated to 4×4×4 wavevectors, with the long-ranged forces of the Born charges. A mode's diffusivity sums its couplings to the others by the heat flux, and we gave that sum's delta function a Gaussian's standard deviation of 1 meV, which is four spacings of the lower half of the modes. The modes have Bose–Einstein statistics, and the structure is frozen at every temperature. Anharmonicity, the long free paths of sound waves, any electrons' heat and a film's interfaces are left out.", "known_error": "It usually reads low, and it failed its check on films. For about 55 bulk oxide glasses at room temperature, it gave a median 0.8 of the measured value, and 0.65 to 1.1 for eight in ten. About a quarter of those were measured as diffusivities, which we multiplied by our own heat capacities. For 19 oxide and nitride films the median was 0.8 too, but that range was 0.5 to 1.6, and it predicted the changes between one laboratory's films no better than assuming none. In–Zn and In–Ga–Zn oxides read 0.45 to 0.75, and no oxide of Hf or Zr could be checked. Other temperatures are nearly unchecked, and the cold values can be much lower still, as Si₃N₄'s was at 100 K.", "at_300_k_w_per_m_k": 0.604, "along_x_y_and_z_at_300_k_w_per_m_k": [0.673, 0.58, 0.56], "by_temperature_w_per_m_k": {"100 K": 0.334, "150 K": 0.436, "200 K": 0.509, "250 K": 0.563, "300 K": 0.604, "400 K": 0.658, "500 K": 0.691, "600 K": 0.711}}, "dielectric_response": {"method": "Perturbation theory in r²SCAN+rVV10 by our DFT code, on a shifted 2×2×2 mesh, with the ions' part from the harmonic modes at Γ. One soft mode can dominate that part in a cell.", "known_error": "These weren't themselves checked against measurements. In 356 oxide cells both constants were a median 2% above those of a method in VASP, whose static constant erred by about 25% against measured oxides. That one was 1.6 to 1.8 times too high for five of nine films with much La or Zr, and only 0.4 to 0.6 of the four highest measured constants, those of Nb₂O₅, SrTa₂O₆, LaLuO₃ and a bismuth borate.", "electronic_dielectric_constant": 3.99, "static_dielectric_constant": 15.7, "mean_born_charges_e": {"La": 4.57, "O": -2.34, "Ta": 5.63}}, "run_times": ["r²SCAN+rVV10 relaxation, perturbation theory with a field and Allen–Feldman sums in our DFT code (100 atoms): 576 s on 16 vCPUs (AMD EPYC)."]}